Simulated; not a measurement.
{"formula": "CaUO4", "space_group": "R-3m", "property": "phonon spectrum", "method": {"name": "harmonic phonons by finite displacements in r²SCAN", "program": "The DFT code for the forces and phonopy 4.13 for the interpolation, with our own scripts for the force constants and sums", "known_error": "In our tests of r²SCAN on insulators without moments, the highest optical frequency at Γ, without any longitudinal shift, was typically 1.3% from the measured one (91 crystals) and the entropy at 298 K 1.2% (62), with nine in ten within about 6 and 4%, but one soft polar mode was 30% too low."}, "notes": ["The force constants are from frozen waves at 8 distinct wavevectors, on a superlattice that is at least 14 Å across.", "The LO–TO splitting is from Born charges and ε∞ found by perturbation theory with r²SCAN.", "The optical frequencies at Γ are without the shift of the longitudinal modes.", "The sums over the modes are given whether or not the crystal survives to each temperature, and leave out anharmonicity and thermal expansion.", "An instability between the calculated wavevectors could be missed, as could a weak one to a uniform strain.", "The Debye temperature is that of a Debye spectrum with the same mean frequency, and can lie far from the usual one, which rests on the sound waves.", "The dispersion's lines are in the reciprocal axes of the conventional cell, and run from Γ up to the wave that doubles the primitive cell. A point with * is interpolated, which is least sure for the lowest branches, and can make a real mode imaginary. At ζ = 0 the longitudinal modes have their shift for that direction.", "Wavevectors q are in the reciprocal axes of the conventional cell.", "The vibrations are calculated without spin–orbit coupling, which can shift them with such heavy atoms.", "The remaining notes are on the crystal's structure and ground state.", "Where empty 5f levels set the gap, that in r²SCAN can be far narrower than a hybrid functional's, and we haven't tested it against measurement.", "With spin–orbit coupling a gap in r²SCAN is usually too narrow, so it needn't be nearer the real one than the gap without."], "values": {"has_imaginary_modes": false, "highest_frequency_cm-1": 757, "optical_frequencies_at_gamma_cm-1": [161, 161, 257, 299, 299, 340, 340, 383, 383, 391, 393, 522, 522, 545, 690], "highest_longitudinal_frequency_at_gamma_cm-1": 757, "frequencies_at_zone_boundary_cm-1": {"q = (0, 0, 3/2)": [70, 70, 112, 148, 148, 275, 302, 302, 317, 317, 381, 399, 399, 407, 520, 520, 698, 755], "q = (0, 1/2, 1)": [102, 123, 160, 185, 212, 217, 232, 237, 255, 349, 381, 411, 452, 455, 472, 537, 631, 674], "q = (1/2, 0, 1/2)": [104, 133, 162, 190, 211, 227, 234, 245, 249, 322, 386, 395, 430, 466, 535, 536, 602, 673]}, "dispersion_cm-1": {"(ζ, 0, 0)": {"ζ = 0": [0, 0, 0, 161, 162, 257, 299, 340, 340, 371, 383, 391, 393, 522, 522, 545, 561, 690], "ζ = 3/8*": [90, 117, 168, 172, 212, 220, 238, 249, 268, 324, 395, 404, 447, 460, 534, 542, 584, 675], "ζ = 3/4": [73, 84, 136, 159, 202, 240, 257, 268, 305, 346, 362, 381, 425, 451, 510, 529, 661, 693], "ζ = 9/8*": [67, 68, 101, 157, 168, 260, 289, 310, 321, 341, 345, 398, 416, 419, 522, 522, 675, 729], "ζ = 3/2": [102, 123, 160, 185, 212, 217, 232, 237, 255, 349, 381, 411, 452, 455, 472, 537, 631, 674]}, "(ζ, ζ, 0)": {"ζ = 0": [0, 0, 0, 161, 162, 257, 299, 340, 340, 371, 383, 391, 393, 522, 522, 545, 561, 690], "ζ = 1/6*": [76, 96, 139, 175, 199, 236, 240, 270, 299, 329, 372, 414, 442, 488, 518, 560, 570, 676], "ζ = 1/4": [116, 124, 165, 189, 207, 207, 234, 246, 296, 313, 351, 403, 446, 491, 513, 531, 589, 682], "ζ = 1/3*": [126, 142, 156, 203, 208, 211, 236, 244, 300, 306, 321, 404, 444, 496, 499, 515, 608, 687], "ζ = 1/2": [102, 123, 160, 185, 212, 217, 232, 237, 255, 349, 381, 411, 452, 455, 472, 537, 631, 674]}, "(0, 0, ζ)": {"ζ = 0": [0, 0, 0, 161, 161, 299, 299, 312, 340, 340, 383, 383, 391, 394, 522, 522, 690, 757], "ζ = 3/8*": [24, 24, 40, 160, 160, 300, 300, 308, 336, 336, 385, 386, 386, 401, 521, 521, 691, 757], "ζ = 3/4*": [46, 46, 76, 156, 156, 296, 300, 300, 327, 327, 380, 392, 392, 406, 521, 521, 694, 757], "ζ = 9/8*": [63, 63, 102, 151, 151, 282, 301, 301, 319, 319, 380, 397, 397, 407, 521, 521, 696, 756], "ζ = 3/2": [70, 70, 112, 148, 148, 275, 302, 302, 317, 317, 381, 399, 399, 407, 520, 520, 698, 755]}}, "density_of_states": {"bin_width_cm-1": 40, "percent_of_modes": [0, 2, 7, 6, 8, 11, 11, 6, 6, 7, 6, 7, 5, 7, 1, 3, 5, 2, 0]}, "mean_frequency_cm-1": 339, "mean_frequency_by_element_cm-1": {"Ca": 215, "U": 159, "O": 415}, "debye_temperature_of_the_mean_frequency_K": 650, "widest_gap_cm-1": 0, "zero_point_energy_meV_per_atom": 63.0, "vibrational_free_energy_meV_per_atom": {"50 K": 63, "100 K": 61, "200 K": 53, "298 K": 36, "600 K": -51, "1000 K": -222}, "vibrational_entropy_J_per_K_mol_atoms": {"50 K": 1.0, "100 K": 4.4, "200 K": 12.5, "298 K": 19.5, "600 K": 34.8, "1000 K": 47.0}, "isochoric_heat_capacity_J_per_K_mol_atoms": {"50 K": 2.5, "100 K": 7.8, "200 K": 15.7, "298 K": 19.6, "600 K": 23.3, "1000 K": 24.3}, "isochoric_specific_heat_at_298_K_J_per_g_K": 0.344, "mean_on_site_force_constant_N_per_m": {"Ca": 119, "U": 551, "O": 183}, "rms_displacement_along_one_axis_at_298_K_Å": {"Ca": 0.076, "U": 0.055, "O": 0.078}, "rms_displacement_along_one_axis_at_0_K_Å": {"Ca": 0.046, "U": 0.025, "O": 0.055}, "rms_displacement_by_axis_at_298_K_Å": {"Ca": {"c": 0.071, "perpendicular to c": 0.079}, "U": {"c": 0.054, "perpendicular to c": 0.055}, "O": {"c": 0.076, "perpendicular to c": 0.079}}}, "measured": ["Measured: heat capacity 129.5 J/(mol K) (300 K).", "Measured: heat capacity 123.8 J/(mol K) (298.15 K).", "Measured: heat capacity 123.8 J/(mol K), or 20.63 J/(K·mol of atoms) (rhombohedral, 298.15 K, adiabatic calorimetry).", "Measured: highest zone-centre phonon 695 cm⁻¹ (powder, micro-Raman spectroscopy).", "Measured: highest zone-centre phonon 696 cm⁻¹ (Raman spectroscopy).", "Measured: standard entropy 121.1 J/(mol K) (rhombohedral, 298.15 K, adiabatic calorimetry)."], "structure": {"cell": {"a": 3.874, "c": 17.617}, "sites": [["Ca", "3a", 0, 0, 0], ["U", "3b", 0, 0, 0.5], ["O", "6c", 0, 0, 0.137], ["O", "6c", 0, 0, 0.3884]], "relaxed_in": "r²SCAN", "starting_structure": "a calculated one from the Materials Project"}, "ground_state": {"method": "r²SCAN", "program": "dft", "energy_above_hull_meV_per_atom": 0, "magnetic_order": "none"}, "notes_on_the_results": {"notes": ["The zone's boundary is listed only where a wave doubles the cell. The softest mode there has 89% of its kinetic energy on U and 11% on O, and moves the atoms mostly perpendicular to c. U moves furthest.", "The spectrum has no gap wider than 6 cm⁻¹."]}, "run_times": {"this_property": ["r²SCAN single point, 26 runs: from 10 s (6 atoms, 256 k-points) to 68 s (12 atoms, 128 k-points) on 4 vCPUs (AMD EPYC), summing to 21 min.", "r²SCAN single point, 22 runs (24 atoms, 64 k-points): 31 to 54 s each on 16 vCPUs (AMD EPYC), summing to 14 min.", "r²SCAN DFPT permittivity and Born charges with their ground state (6 atoms, 196 k-points, 256-point k-mesh for the field's response in a reduced basis, 576-point k-mesh for the sum of the electric susceptibility): 2.2 min on 4 vCPUs (AMD EPYC).", "phonopy, phonon spectrum and thermal properties from given force constants (6 atoms): 2 s on 4 vCPUs (Intel Xeon).", "phonopy, phonon density of states from given force constants (6 atoms): 2 s on 4 vCPUs (Intel Xeon).", "phonopy, phonon dispersion from given force constants (6 atoms): 1 s on 4 vCPUs (Intel Xeon).", "Together these used 5.2 vCPU-hours."]}}